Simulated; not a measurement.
{"formula": "SrMg5Sb4", "space_group": "P-3m1", "property": "phonon spectrum", "method": {"name": "harmonic phonons by finite displacements in r²SCAN+rVV10", "program": "The DFT code for the forces and phonopy 4.13 for the interpolation, with our own scripts for the force constants and sums", "known_error": "In our tests of r²SCAN on insulators without moments, the highest optical frequency at Γ, without any longitudinal shift, was typically 1.3% from the measured one (91 crystals) and the entropy at 298 K 1.2% (62), with nine in ten within about 6 and 4%, but one soft polar mode was 30% too low."}, "notes": ["The force constants are from frozen waves at 8 distinct wavevectors, on a superlattice that is at least 18 Å across.", "The LO–TO splitting is from Born charges and ε∞ found by perturbation theory with r²SCAN.", "The optical frequencies at Γ are without the shift of the longitudinal modes.", "The sums over the modes are given whether or not the crystal survives to each temperature, and leave out anharmonicity and thermal expansion.", "An instability between the calculated wavevectors could be missed, as could a weak one to a uniform strain.", "The Debye temperature is that of a Debye spectrum with the same mean frequency, and can lie far from the usual one, which rests on the sound waves.", "The dispersion's lines are in the reciprocal axes of the conventional cell, and run from Γ up to the wave that doubles the primitive cell. A point with * is interpolated, which is least sure for the lowest branches, and can make a real mode imaginary. At ζ = 0 the longitudinal modes have their shift for that direction.", "The values leave out spin–orbit coupling.", "The remaining notes are on the crystal's structure and ground state.", "Without spin–orbit coupling, a narrow gap in r²SCAN+rVV10 of a compound of Sb, Te, Hg or Tl can be too wide as well as too narrow.", "With spin–orbit coupling a gap in r²SCAN+rVV10 is usually too narrow, so it needn't be nearer the real one than the gap without."], "structure": {"cell": {"a": 4.63, "c": 15.051}, "sites": [["Sr", "1a", 0, 0, 0], ["Mg", "1b", 0, 0, 0.5], ["Mg", "2d", "1/3", "2/3", 0.1972], ["Mg", "2d", "1/3", "2/3", 0.6722], ["Sb", "2d", "1/3", "2/3", 0.3914], ["Sb", "2d", "1/3", "2/3", 0.8648]], "relaxed_in": "r²SCAN+rVV10", "starting_structure": "a calculated one, made by putting other elements into a structure from the Materials Project or the Crystallography Open Database and relaxing it with the learned potential PET-OMat"}, "values": {"has_imaginary_modes": false, "highest_frequency_cm-1": 295, "optical_frequencies_at_gamma_cm-1": [46, 46, 52, 52, 78, 78, 80, 97, 108, 108, 118, 118, 123, 137, 180, 221, 224, 224, 225, 225, 228, 246, 246, 246, 246, 249, 257], "highest_longitudinal_frequency_at_gamma_cm-1": 263, "frequencies_at_zone_boundary_cm-1": {"A": [20, 20, 31, 31, 47, 48, 65, 65, 72, 72, 110, 110, 115, 116, 117, 117, 157, 201, 222, 224, 224, 225, 225, 229, 246, 246, 247, 247, 258, 259], "L": [45, 52, 67, 68, 77, 82, 83, 86, 96, 107, 111, 113, 115, 121, 125, 131, 138, 145, 195, 198, 203, 206, 216, 217, 244, 245, 257, 264, 280, 292], "M": [48, 50, 55, 72, 84, 84, 88, 90, 93, 106, 106, 111, 117, 120, 128, 128, 138, 145, 195, 198, 202, 207, 216, 217, 243, 245, 258, 266, 273, 295]}, "dispersion_cm-1": {"(ζ, 0, 0)": {"ζ = 0": [0, 0, 0, 46, 46, 52, 53, 78, 78, 80, 97, 108, 112, 118, 123, 137, 140, 180, 221, 224, 224, 225, 228, 243, 246, 246, 246, 249, 257, 263], "ζ = 1/4": [37, 47, 54, 60, 70, 71, 81, 81, 95, 103, 107, 110, 113, 114, 122, 127, 134, 148, 203, 204, 211, 212, 219, 219, 244, 245, 253, 265, 269, 280], "ζ = 1/2": [48, 50, 55, 72, 84, 84, 88, 90, 93, 106, 106, 111, 117, 120, 128, 128, 138, 145, 195, 198, 202, 207, 216, 217, 243, 245, 258, 266, 273, 295]}, "(ζ, ζ, 0)": {"ζ = 0": [0, 0, 0, 46, 46, 52, 53, 78, 78, 80, 97, 108, 112, 118, 123, 137, 140, 180, 221, 224, 224, 225, 228, 243, 246, 246, 246, 249, 257, 263], "ζ = 1/3*": [66, 66, 70, 82, 82, 83, 93, 103, 103, 109, 111, 118, 121, 121, 121, 121, 138, 138, 191, 191, 197, 197, 213, 216, 246, 249, 258, 258, 270, 270], "ζ = 1/2": [48, 50, 55, 72, 84, 84, 88, 90, 93, 106, 106, 111, 117, 120, 128, 128, 138, 145, 195, 198, 202, 207, 216, 217, 243, 245, 258, 266, 273, 295]}, "(0, 0, ζ)": {"ζ = 0": [0, 0, 0, 46, 46, 52, 52, 78, 78, 80, 98, 108, 108, 118, 118, 123, 157, 202, 221, 224, 224, 225, 225, 231, 246, 246, 246, 246, 257, 259], "ζ = 1/4*": [12, 12, 24, 38, 38, 59, 59, 68, 76, 76, 106, 109, 109, 117, 117, 121, 157, 201, 222, 224, 224, 225, 225, 230, 246, 246, 247, 247, 258, 259], "ζ = 1/2": [20, 20, 31, 31, 47, 48, 65, 65, 72, 72, 110, 110, 115, 116, 117, 117, 157, 201, 222, 224, 224, 225, 225, 229, 246, 246, 247, 247, 258, 259]}}, "density_of_states": {"bin_width_cm-1": 20, "percent_of_modes": [0, 1, 7, 11, 11, 16, 11, 3, 0, 6, 12, 3, 11, 8, 1]}, "mean_frequency_cm-1": 151, "mean_frequency_by_element_cm-1": {"Sr": 105, "Mg": 198, "Sb": 104}, "debye_temperature_of_the_mean_frequency_K": 290, "widest_gap_cm-1": 0, "zero_point_energy_meV_per_atom": 28.1, "vibrational_free_energy_meV_per_atom": {"50 K": 27, "100 K": 22, "200 K": 1, "298 K": -33, "600 K": -177, "1000 K": -428}, "vibrational_entropy_J_per_K_mol_atoms": {"50 K": 4.9, "100 K": 13.8, "200 K": 27.6, "298 K": 36.8, "600 K": 53.8, "1000 K": 66.4}, "isochoric_heat_capacity_J_per_K_mol_atoms": {"50 K": 8.9, "100 K": 16.9, "200 K": 22.2, "298 K": 23.6, "600 K": 24.6, "1000 K": 24.8}, "isochoric_specific_heat_at_298_K_J_per_g_K": 0.34, "mean_on_site_force_constant_N_per_m": {"Sr": 61, "Mg": 62, "Sb": 96}, "rms_displacement_along_one_axis_at_298_K_Å": {"Sr": 0.106, "Mg": 0.126, "Sb": 0.102}, "rms_displacement_along_one_axis_at_0_K_Å": {"Sr": 0.045, "Mg": 0.065, "Sb": 0.041}, "rms_displacement_by_axis_at_298_K_Å": {"Sr": {"c": 0.105, "perpendicular to c": 0.107}, "Mg": {"c": 0.126, "perpendicular to c": 0.126}, "Sb": {"c": 0.101, "perpendicular to c": 0.103}}}, "ground_state": {"method": "r²SCAN+rVV10", "program": "dft", "energy_above_hull_meV_per_atom": 8, "magnetic_order": "none"}, "notes_on_the_results": {"notes": ["The zone's boundary is listed only where a wave doubles the cell. The softest mode there has 69% of its kinetic energy on Sb, 18% on Sr and 13% on Mg, and moves the atoms mostly perpendicular to c.", "The spectrum has no gap wider than 6 cm⁻¹."]}, "run_times": {"this_property": ["r²SCAN+rVV10 single point (10 atoms, 288 k-points): 17 s on 4 vCPUs (AMD EPYC).", "r²SCAN+rVV10 single point, 75 runs: from 21 s (10 atoms, 288 k-points) to 5.5 min (40 atoms, 72 k-points) on 16 vCPUs, summing to 2.1 h.", "r²SCAN DFPT permittivity and Born charges with their ground state (10 atoms, 72 k-points, 400-point k-mesh for the density and further k-points of its own for the field's response): 54 s on 16 vCPUs (AMD EPYC).", "phonopy, phonon spectrum and thermal properties from given force constants (10 atoms): 3 s on 4 vCPUs (AMD EPYC).", "phonopy, phonon density of states from given force constants (10 atoms): 2 s on 4 vCPUs (AMD EPYC).", "phonopy, phonon dispersion from given force constants (10 atoms): 2 s on 4 vCPUs (AMD EPYC).", "Together these used 34 vCPU-hours."]}}